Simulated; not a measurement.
{"formula": "LiSrRuF6", "space_group": "P312", "property": "refractive index and optical absorption", "method": {"name": "r²SCAN by independent particles, moved to HSE06's gap, without excitons, local fields, phonons or spin–orbit coupling", "program": "dft", "known_error": "We have no test on magnets, and in our tests on 54 other crystals with direct gaps over 1.2 eV, it missed the refractive index measured below the gap by 3% on average."}, "notes": ["The onsets share the error of HSE06's gap. In our one test on a magnet of a 4d or 5d metal HSE06's gap was about 2 eV wider than the measured one, and in 44 magnetic insulators of 3d metals it missed by 0.7 eV on average.", "Coordinates of k are in the reciprocal axes of the conventional cell.", "The remaining notes are on the crystal's structure and ground state.", "r²SCAN can choose the wrong magnetic order, or give one to a crystal that really has none."], "caution": "Some of these results are doubtful; see the notes after them.", "values": {"refractive_index_at_long_wavelengths": 1.52, "electronic_permittivity": 2.3, "refractive_index_at_589_nm": 1.53, "refractive_index_at_589_nm_by_polarisation": {"across c": 1.53, "along c": 1.52}, "birefringence_at_long_wavelengths": 0.013, "birefringence_at_589_nm": 0.013, "abbe_number": 60, "onset_of_direct_absorption_at_1_per_μm_eV": 4.78, "onset_above_band_gap_eV": 2.01, "onset_of_direct_absorption_at_10_per_μm_eV": 7.14, "direct_absorption_at_589_nm_per_μm": 0, "efficiency_of_an_ideal_solar_cell_0.5_μm_thick_by_direct_absorption_percent": 0.5}, "structure": {"cell": {"a": 5.264, "c": 5.258}, "sites": [["Li", "1a", 0, 0, 0], ["Sr", "1d", "1/3", "2/3", 0.5], ["Ru", "1e", "2/3", "1/3", 0], ["F", "6l", 0.3395, 0.0272, 0.7898]], "relaxed_in": "r²SCAN", "starting_structure": "a calculated one from the Alexandria database"}, "ground_state": {"method": "r²SCAN", "program": "dft", "energy_above_hull_meV_per_atom": 43, "magnetic_order": "ferromagnetic", "kind_of_order_is_decided_in_this_method": false}, "notes_on_the_results": {"notes": ["Every transition is moved up by 1.92 eV, which makes the least direct gap 2.80 eV, as in HSE06. The band gap in HSE06 is 2.77 eV, and without phonons nothing is absorbed between the two.", "The transition across r²SCAN's least direct gap, at a point near k = (0, 0, 0.15), is forbidden or nearly so: its Kane energy 2|p|²/m is under 0.01 eV. No transition at that point up to 3.0 eV higher has a mean Kane energy of 1 eV.", "Direct absorption that is under 1 per μm, but can still matter in a thick piece, begins at the least direct gap of 2.80 eV.", "The polarisations' onsets lie close together: their spread, from where one reaches 1 per μm to where all do, is 0.06 eV.", "Up to 10 eV, the mean ε₂, smoothed by 0.1 eV, has a peak of 0.97 at 7.5 eV.", "Sunlight (AM1.5G) offers 3.3 mA/cm² above the band gap of 2.77 eV, of which a film 500 nm thick on a mirror, with no reflection at its front, absorbs 0.2. With only the radiative loss of a perfect absorber with that gap, a film's efficiency would be 0.5%. That is as uncertain as the absorption near the edge.", "The shift exceeds the gap that it corrects, so the strength of the absorption near the edge is uncertain. Where that absorption is strong, the index is uncertain too, even at long wavelengths. In a magnet one shift for all transitions is crude, and those within an ion's own shell, which colour many such crystals, are missing.", "The remaining notes are on the crystal's structure and ground state.", "The magnetic order is undecided, since the lowest states are too close to rank with confidence.", "Without a U, the gap in r²SCAN of a compound with moments on an open d shell can be several times too narrow.", "The ground state leaves out spin–orbit coupling, which is strong on Ru, and can change or remove the moments, and with them the order and any gap."]}, "run_times": {"this_property": ["HSE06 single point with band energies (9 atoms, 4×4×4 k-mesh, bands at 4 k-points, spin-polarised): 41 s on 16 vCPUs (Intel Xeon).", "r²SCAN single point with independent-particle optics (9 atoms, 384 k-points, 74 bands, k·p interpolation between the k-points, spin-polarised): 1.8 min on 4 vCPUs (Intel Xeon).", "r²SCAN single point with independent-particle optics (9 atoms, 384 k-points, 1 k-point for the optics, 23 empty bands, spin-polarised): 1.9 min on 4 vCPUs (Intel Xeon).", "Together these used 26 vCPU-minutes."]}}